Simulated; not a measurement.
{"step": "CHNC* → CNC* + H*", "face": "Co(0001)", "about": "Part of a network of reactions for the thermal atomic layer deposition of Co on itself. The slab was cut from the crystal at rev-vdW-DF2's lattice (a = 2.478, c = 4.003 Å), and is 6.0 Å thick, with its lowest 50% of atoms held. It's a magnet in rev-vdW-DF2, with up to 1.7 μB on an atom, and the learned potentials that proposed its structures take no spin. In rev-vdW-DF2's tests of this slab with Cl, CO and an adatom, a finer k-mesh than the energies' moved an energy of adsorption by up to 0.02 eV (1.2%), a wider cell (where the site was the same) by 0.01 eV (0.7%), and more held layers by 0.02 eV (0.9%), where the percentages are of those energies' mean size. r²SCAN+rVV10 makes the clean slab a stronger magnet than rev-vdW-DF2 does (1.80 μB an atom against 1.67), and can stand apart on it: counted from CH₄ and H₂, it puts a C atom 0.67 eV higher, against at most 0.13 on the pure metals without spin.", "method": "Plane-wave PAW DFT in our DFT code. rev-vdW-DF2 made the structures and vibrations, from starts that learned potentials proposed, and r²SCAN+rVV10, optB88-vdW and RPBE are single points on those structures. optB88-vdW is close kin to rev-vdW-DF2, so their agreement shows little, and RPBE has no dispersion, so it binds large fragments too weakly. A star marks what is adsorbed. Each fragment is alone in its cell on a clean face, where a film that grows is crowded and rough. Energies are electronic, with no zero-point energy unless they say so. The slab is Co64, with its lowest 32 atoms held, in a cell of 0.85 nm² by 20 Å, with a dipole correction. Its k-mesh is 2×2 shifted for structures and 3×3 shifted for energies, which are extrapolated from a Gaussian smearing of 0.2 eV. Each energy had a search for lower electronic states. rev-vdW-DF2's also tested for a magnet, and the other methods have spin only where it found one. Wavenumbers are with the slab held still, so by the reduced mass the stretch of a bond to one of its atoms is too low, by up to about half where that atom is much the lighter. Reactants and products are each at their lowest found, and apart, from runs that aren't among those timed here. Atoms count as bonded within 1.22 times the sum of their covalent radii plus 0.1 Å, and hollows of different stacking aren't told apart.", "search": "The learned potential PET-MAD began 18 scans and 40 guesses with the bonds half made, and refined the lowest, which it also tried at 24 other places. Another learned potential climbed from 32 copies of the lowest tops. DFT tried 2 of the lowest paths, and a lower one may exist. Moves between sites and conformers are taken to be faster than the step. One calculator jumped between all these structures, which is the likely cause of any warning on its trajectory's energy.", "known_errors": ["Against 15 barriers of small molecules on Ru, Rh, Ir and NiAl, derived from measurements (three are those of functionals that match molecular beams, one of them RPBE), the mean absolute error was 0.41 eV (46% of the mean size) in rev-vdW-DF2, 0.50 (55%) in r²SCAN+rVV10, 0.35 (39%) in optB88-vdW and 0.16 (18%) in RPBE. On average rev-vdW-DF2 put the 7 from the gas 0.56 eV (77%) too low, the 5 splittings on the surface 0.29 eV (31%) too low and the 3 recombinations 0.28 eV (22%) too high. In rev-vdW-DF2, 29 differences between them of over 0.2 eV (0.87 on average) were 58% off, and 86% had the right sign. So rev-vdW-DF2 missed our pass mark (0.2 eV and 25%, with differences under 50% off and 85% right in sign). RPBE met it. Trends between faces are barely tested. No measured case had a halogen, a precursor or a large ligand, or was on Mo or a silicide.", "A random 162 steps were searched again on PET-MAD alone, about three times as hard and from another seed. In rev-vdW-DF2 its top was over 0.1 eV lower (about 14% of a typical barrier) in 24, and that much higher in 11. Only 10 of the lower ones were converged saddles that lead to the products, and those were at most 0.5 eV lower.", "As a test of the program alone, VASP made r²SCAN+rVV10 single points on the same structures for 1099 steps of smaller fragments without spin. Its barriers differed from our DFT code's by a mean 0.004 eV (0.6% of their mean size), and by at most 0.03."], "outcome": "The top is a saddle that was converged on DFT's forces, with a negative curvature along its mode. DFT relaxations from its two sides gave the structures before and after it. Those could stop at 0.05 eV/Å, so either may be a shelf and no true minimum.", "top_above_the_reactants_eV": {"rev-vdW-DF2": 0.63, "r²SCAN+rVV10": 0.88, "optB88-vdW": 0.7, "RPBE": 0.74, "range": "0.25 eV, 34% of their mean size (0.25 eV without RPBE)"}, "reaction_energy_eV": {"rev-vdW-DF2": 0.05, "r²SCAN+rVV10": 0.19, "optB88-vdW": 0.12, "RPBE": 0.14, "range": "0.14 eV, 112% of their mean size (0.14 eV without RPBE)", "signs": "agree"}, "rates": {"about": "By transition-state theory, at kT/h over the highest in free energy of the top and the two sides, with no tunnelling, diffusion or count of equivalent paths. Where two fragments meet, a constant is per site, and is to be multiplied by both coverages. The adsorbate's atoms vibrate harmonically on a rigid slab, with imaginary modes and those under 50 cm⁻¹ raised to that, which understates the entropy of what is loosely bound.", "°C": [200, 300, 400], "forward": {"rev-vdW-DF2_zero_point_change_to_the_top_eV": -0.14, "rev-vdW-DF2_prefactor_over_the_top_at_300_°C_per_s": "6.8e+12", "log10_rate_constant_per_s": {"rev-vdW-DF2": [7.6, 8.5, 9.2], "r²SCAN+rVV10": [4.9, 6.3, 7.3], "optB88-vdW": [6.8, 7.9, 8.7], "RPBE": [6.3, 7.5, 8.4], "range": [2.7, 2.2, 1.9], "range_without_RPBE": [2.7, 2.2, 1.9]}}, "backward": {"rev-vdW-DF2_zero_point_change_to_the_top_eV": -0.03, "rev-vdW-DF2_prefactor_over_the_top_at_300_°C_per_s": "1.2e+13", "log10_rate_constant_per_s": {"rev-vdW-DF2": [7.2, 8.3, 9.0], "r²SCAN+rVV10": [6.0, 7.3, 8.2], "optB88-vdW": [7.1, 8.2, 9.0], "RPBE": [6.9, 8.0, 8.8], "range": [1.2, 1.0, 0.8], "range_without_RPBE": [1.2, 1.0, 0.8]}}}, "in_rev-vdW-DF2": {"apart": {"CHNC*": "C to 3 Co (×2); N to 1 Co", "CNC*": "C to 3 Co (×2); N to 1 Co", "H*": "H to 3 Co"}, "along_the_path": {"before": {"eV_against_the_top_on_the_structures_mesh": -0.64, "parting_C3–H4_Å": 1.11, "bonded": "C to 3 Co (×2); N to 1 Co"}, "top": {"eV_against_the_top_on_the_structures_mesh": 0.0, "parting_C3–H4_Å": 1.68, "bonded": "C to 3 Co (×2); N to 1 Co; H to 1 Co"}, "after": {"eV_against_the_top_on_the_structures_mesh": -0.55, "parting_C3–H4_Å": 2.66, "bonded": "C to 3 Co (×2); N to 1 Co; H to 3 Co"}}, "at_the_top": {"bonds_to_the_slab_Å": {"C1–Co(s)": [1.88, 1.91, 1.94], "N2–Co(s)": [2.06], "C3–Co(s)": [1.84, 1.88, 1.94], "H4–Co(s)": [1.52]}, "own_bonds_Å": {"C1–N2": 1.36, "N2–C3": 1.37}, "bader_charge_e": -1.04, "bader_charges_e": {"C1": 0.0, "N2": -1.0, "C3": 0.01, "H4": -0.05}, "work_function_eV": {"clean": 5.21, "with_it": 5.33}, "d_band_centre_of_the_bonded_atoms_when_clean_eV": -1.39, "moment_of_the_cell_μB": {"clean": 106.89, "with_it": 103.52}, "largest_move_of_a_slab_atom_Å": 0.17, "wavenumbers_cm-1": "757i 257 312 330 398 414 475 498 568 1002 1108 1824", "structure_Å": "C1 0.00 0.00 1.24; N2 0.23 1.17 1.90; C3 1.11 1.96 1.21; H4 0.89 3.56 1.67; Co(s) -1.33 -0.82 0.15; Co(s) 1.18 -0.85 0.05; Co(s) -0.19 1.38 -0.11; Co(s) 2.43 1.31 0.03; Co(s) 1.14 3.49 0.17"}}, "run_times": ["a search for a fragment's poses with the learned potential PET-MAD (68 atoms): 387 s on 16 vCPUs (AMD EPYC).", "a search for a step's saddles with the learned potential PET-MAD (68 atoms): 984 s on 16 vCPUs (Intel Xeon).", "rev-vdW-DF2 search for a saddle and its ends in our DFT code, with the learned potential PET-MAD choosing the steps (68 atoms): 642 s on 16 vCPUs (AMD EPYC).", "rev-vdW-DF2 relaxation of a slab in our DFT code (64 atoms): 82 s on 16 vCPUs (Intel Xeon).", "rev-vdW-DF2 single point on a slab in our DFT code, with a search for lower electronic states, 3 runs (64 to 68 atoms): 163 to 544 s each on 16 vCPUs (AMD EPYC, Intel Xeon).", "r²SCAN+rVV10 single point on a slab in our DFT code, with a search for lower electronic states, 2 runs (64 to 68 atoms): 273 to 290 s each on 16 vCPUs (AMD EPYC).", "optB88-vdW single point on a slab in our DFT code, with a search for lower electronic states, 2 runs (64 to 68 atoms): 120 to 201 s each on 16 vCPUs (AMD EPYC, Intel Xeon).", "RPBE single point on a slab in our DFT code, with a search for lower electronic states, 2 runs (64 to 68 atoms): 161 to 286 s each on 16 vCPUs (Intel Xeon).", "searches for saddles and their ends with a learned potential, and not DFT (68 atoms): 18 s on one shared H100.", "rev-vdW-DF2 force constants of an adsorbate by finite differences in our DFT code (68 atoms): 1,384 s on 16 vCPUs (Intel Xeon)."]}